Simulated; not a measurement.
{"material": "amorphous SiO₂/largely crystalline HfO₂ with an oxide layer of 50% Gd and 50% P", "family": "dipole layers between amorphous silica and largely crystalline hafnia", "design": {"dopant": "P", "codopant": "Gd", "share": 50}, "added_cations_1e14_per_cm2": {"Gd": 3.63, "P": 3.63}, "method": "Learned potentials made this structure. NEP89 quenched the two films, and PET-MAD relaxed them, and then, with every mass set to 25 u, melted the middle of the stack at 5000 K, held it at 3200 K for 4.5 ps, cooled it to 1400 K in 9 ps and then to 100 K, and relaxed it. r²SCAN in VASP at 420 eV (PAW, Γ point, dipole correction) then relaxed it for up to 12 steps, towards 0.12 eV/Å. Atoms tagged 0 stayed where the potentials put them, and those tagged 2 moved as one body. A threshold shift is the vacuum step of a blank, which is the same stack with a layer of HfO₂, less this stack's. The learned potential is poor for open 4f shells, so it melted Y in place of Gd, and only the DFT relaxation tells the two apart. There Gd is trivalent, with its 4f electrons held in the core, so their levels are left out of the gap. In trials with P alone, no chain of bonds joined the silica to the hafnia in 3 of 16 cells. The shift of such a cell is that of two separate faces with the oxide between them, and not of a bonded gate stack. Our DFT code has no PAW file of Eu, Gd or Yb with 4f in the core, so VASP calculated these cells. The undoped ones are our DFT code's.", "check_against_measurements": "This method missed its check: for six elements, differences between mean shifts were 0.32 V off, where 0.25 was allowed and predicting no change gives 0.44. That supports a large change's direction, and not its size. The other quantities are unchecked. Measured with Gd alone, in other stacks: about −0.35 V from a cap of unknown dose, though +0.11 V without the gate's silicon overlayer (Caraveo-Frescas et al., Applied Physics Letters, 2012). No measured shift was compared for P.", "limits": "There is no silicon channel, gate metal or fixed charge, and the layer was put at the interface by hand. The potentials have no explicit long-range electrostatics. PET-MAD's energies favour large dipoles more than r²SCAN's do, so it probably exaggerates differences between layers. The slab's free faces can set its gap. The melt's height is fixed by an assumed volume for each oxide, which the added thickness mostly repeats.", "note": "This is one small glass. Its step scatters from glass to glass by 0.6 to 1.2 V, depending on the layer, so only the mean of many is a prediction. A state's shares are of its weight inside VASP's PAW spheres, and another division would give other shares.", "zero_of_the_shifts": "The blank only adds HfO₂ to HfO₂, which should shift nothing, yet its vacuum step lies 0.26 ± 0.05 V from that of the stack with no layer, for an unknown cause. So the zero of these shifts is unsure by about that much, and those from the blank were mostly more negative than the measured ones.", "threshold_shift_of_all_cells_V": {"mean": -0.364, "standard_error": 0.089, "cells": 127, "mean_from_the_stack_with_no_layer": -0.092}, "r2SCAN": {"vacuum_step_hafnia_less_silica_eV": -0.055, "slab_gap_eV": 3.599, "highest_filled_state_shares": {"O": 0.94, "Si": 0.0, "Hf": 0.06, "Gd": 0.0, "P": 0.0}, "lowest_empty_state_shares": {"O": 0.33, "Si": 0.12, "Hf": 0.26, "Gd": 0.28, "P": 0.0}, "threshold_shift_V": -1.174, "largest_force_left_eV_per_angstrom": 0.272, "dopants": {"Gd": {"effective_coordination_number": 4.88, "oxygen_bond_angstrom": 2.283, "share_of_its_oxygens_on_Si": 0.56, "share_of_its_oxygens_on_Hf": 0.31}, "P": {"effective_coordination_number": 3.91, "oxygen_bond_angstrom": 1.532, "share_of_its_oxygens_on_Si": 0.13, "share_of_its_oxygens_on_Hf": 0.53}}, "Si_O_Si_bridges": 41, "oxygens_on_one_Si": 14, "O_O_bonds": 0}, "structure_from_the_learned_potentials": {"cell_angstrom": [10.5, 10.5, 30.0], "elements": "O Si O O Si Si O O O O O Si O Si O Si O O Si O O O O Si Si O Si O Si O Si O O O Si Si O O Si O O O Si O Si O Si Si Si O O O Si Si O O O Si O O O O O O O Si O O O O O O O O O Hf Hf O O O O O O O O Hf O O O O O O O Hf O O O O O O Hf Hf O O O O Hf O Hf Hf O O O Hf Hf O O O O Hf O O O Hf O Hf O O O Hf Hf Hf O Hf O Hf O Hf Hf Hf Hf O O Hf O Gd O P O P O O O O P O O Gd P O O O O Gd O O O Gd", "tags": "100000110010011000101101101111001010101110010001001100001110001000001010212211122222122112221212211112211111122111121221112122222222221111221111111111111111111111111111", "positions_angstrom": [[8.366, 9.838, 9.745], [5.124, 1.172, 6.287], [5.323, 3.706, 8.625], [8.865, 1.651, 5.99], [7.66, 2.62, 6.509], [10.136, 1.412, 6.96], [6.484, 2.27, 13.327], [3.432, 0.979, 10.292], [8.237, 4.099, 6.256], [4.528, 6.225, 8.631], [7.665, 8.834, 14.667], [8.641, 9.618, 8.117], [7.549, 8.554, 5.265], [2.121, 7.439, 13.921], [3.102, 2.612, 12.266], [0.167, 6.698, 8.651], [8.772, 8.165, 7.415], [3.753, 8.69, 9.092], [2.786, 10.072, 9.566], [9.89, 0.076, 7.838], [9.788, 4.208, 10.026], [1.357, 6.914, 15.297], [0.75, 8.021, 7.855], [9.166, 5.485, 10.734], [8.977, 9.826, 14.662], [2.434, 0.303, 8.151], [6.853, 7.082, 10.988], [7.598, 5.71, 10.426], [2.81, 2.493, 10.661], [3.279, 3.891, 9.882], [5.025, 7.752, 8.675], [9.002, 6.321, 5.446], [6.504, 1.496, 10.187], [10.246, 2.674, 7.988], [7.959, 1.654, 13.309], [6.013, 2.256, 8.822], [9.87, 9.454, 15.972], [3.163, 4.462, 7.228], [10.292, 2.742, 9.622], [0.487, 4.275, 14.191], [7.961, 0.526, 12.096], [3.552, 1.296, 5.907], [1.809, 5.321, 6.925], [2.966, 8.805, 14.319], [9.44, 5.14, 6.475], [1.423, 5.681, 8.478], [2.34, 0.419, 6.541], [9.522, 4.299, 13.518], [8.935, 7.883, 5.806], [7.305, 10.165, 7.392], [1.558, 9.605, 10.516], [9.044, 2.824, 13.017], [4.047, 4.688, 8.62], [1.264, 8.144, 6.306], [5.156, 1.198, 7.925], [0.493, 4.634, 6.205], [6.254, 7.897, 9.716], [7.95, 0.784, 10.499], [9.227, 1.699, 10.215], [9.471, 5.82, 7.952], [0.996, 1.225, 6.135], [10.416, 8.448, 5.402], [9.453, 5.366, 12.3], [2.024, 6.709, 6.059], [6.22, 2.295, 5.797], [6.49, 9.203, 6.344], [7.465, 2.416, 8.113], [5.609, 8.139, 7.2], [10.089, 6.83, 10.172], [2.268, 9.375, 6.018], [1.209, 2.411, 10.311], [5.518, 10.246, 5.609], [4.425, 5.049, 24.685], [10.103, 9.914, 13.454], [6.909, 10.298, 22.917], [8.384, 3.298, 24.304], [7.898, 7.061, 21.016], [0.319, 1.314, 20.998], [8.961, 3.337, 19.522], [1.659, 3.295, 22.918], [4.427, 8.547, 24.682], [6.906, 3.299, 22.922], [9.632, 3.306, 22.717], [4.427, 1.548, 24.682], [10.4, 1.026, 18.329], [5.794, 5.049, 23.212], [4.384, 10.3, 22.725], [1.595, 3.346, 19.069], [6.161, 5.65, 20.894], [1.659, 6.794, 22.921], [1.985, 1.543, 24.732], [9.679, 1.55, 24.67], [8.299, 8.965, 20.67], [0.546, 5.045, 23.203], [5.084, 10.341, 18.94], [7.239, 8.549, 24.733], [1.984, 5.042, 24.733], [4.906, 0.11, 16.454], [0.962, 6.097, 17.948], [2.829, 6.192, 19.865], [8.579, 2.142, 18.089], [0.549, 8.544, 23.201], [4.381, 6.8, 22.726], [0.582, 5.108, 21.077], [5.846, 8.382, 21.084], [0.19, 8.655, 18.659], [4.623, 2.619, 13.71], [6.246, 5.029, 16.482], [4.62, 6.781, 20.63], [0.549, 1.544, 23.2], [7.24, 1.547, 24.732], [0.552, 8.534, 21.056], [8.657, 4.899, 14.759], [6.538, 10.343, 20.384], [9.998, 10.104, 20.063], [1.985, 8.546, 24.732], [1.876, 3.957, 16.566], [6.908, 6.798, 22.922], [1.662, 10.295, 22.915], [0.073, 4.883, 16.037], [9.35, 6.636, 16.502], [9.916, 3.13, 16.832], [9.678, 5.05, 24.678], [0.144, 3.241, 20.475], [9.679, 8.546, 24.673], [8.385, 6.796, 24.305], [4.379, 3.303, 22.727], [9.632, 6.799, 22.716], [7.237, 5.048, 24.735], [3.13, 3.294, 24.311], [8.385, 10.296, 24.302], [5.796, 1.547, 23.21], [9.635, 10.298, 22.716], [3.132, 10.294, 24.308], [4.862, 3.059, 15.68], [2.702, 4.863, 18.175], [3.545, 8.864, 17.63], [0.642, 6.837, 19.929], [3.131, 6.794, 24.311], [5.797, 8.548, 23.21], [0.267, 7.924, 16.804], [9.192, 6.426, 19.79], [6.046, 1.455, 21.139], [1.306, 1.992, 17.201], [1.523, 1.205, 15.444], [10.138, 8.72, 11.611], [3.608, 6.451, 17.059], [4.518, 7.582, 17.444], [7.957, 7.866, 11.809], [5.61, 3.704, 16.878], [5.387, 6.57, 11.687], [5.585, 7.95, 16.43], [4.535, 3.939, 17.978], [5.577, 7.054, 14.058], [4.816, 6.151, 13.089], [4.181, 0.665, 13.823], [3.296, 6.437, 13.228], [5.246, 9.396, 14.662], [4.15, 10.402, 17.739], [6.72, 2.743, 17.397], [8.295, 0.848, 14.686], [1.062, 7.695, 12.77], [2.944, 0.796, 17.932], [7.369, 6.599, 15.444], [5.024, 4.676, 13.298], [8.127, 0.508, 19.273], [5.222, 7.342, 18.77], [1.986, 0.239, 13.687]]}, "structure_after_r2SCAN": {"cell_angstrom": [10.5, 10.5, 30.0], "elements": "O Si O O Si Si O O O O O Si O Si O Si O O Si O O O O Si Si O Si O Si O Si O O O Si Si O O Si O O O Si O Si O Si Si Si O O O Si Si O O O Si O O O O O O O Si O O O O O O O O O Hf Hf O O O O O O O O Hf O O O O O O O Hf O O O O O O Hf Hf O O O O Hf O Hf Hf O O O Hf Hf O O O O Hf O O O Hf O Hf O O O Hf Hf Hf O Hf O Hf O Hf Hf Hf Hf O O Hf O Gd O P O P O O O O P O O Gd P O O O O Gd O O O Gd", "tags": "100000110010011000101101101111001010101110010001001100001110001000001010212211122222122112221212211112211111122111121221112122222222221111221111111111111111111111111111", "positions_angstrom": [[8.368, 9.863, 9.738], [5.124, 1.172, 6.287], [5.323, 3.706, 8.625], [8.865, 1.651, 5.99], [7.66, 2.62, 6.509], [10.136, 1.412, 6.96], [6.739, 2.478, 13.281], [3.451, 0.98, 10.298], [8.237, 4.099, 6.256], [4.528, 6.225, 8.631], [7.985, 8.919, 14.571], [8.641, 9.618, 8.117], [7.549, 8.554, 5.265], [2.34, 7.602, 13.876], [3.183, 2.598, 12.286], [0.167, 6.698, 8.651], [8.772, 8.165, 7.415], [3.753, 8.69, 9.092], [2.811, 10.078, 9.558], [9.89, 0.076, 7.838], [9.842, 4.231, 10.037], [1.664, 7.072, 15.281], [0.75, 8.021, 7.855], [9.219, 5.51, 10.749], [9.254, 9.953, 14.63], [2.434, 0.303, 8.151], [6.918, 7.127, 10.941], [7.654, 5.735, 10.421], [2.837, 2.503, 10.687], [3.287, 3.898, 9.889], [5.025, 7.752, 8.675], [9.002, 6.321, 5.446], [6.511, 1.5, 10.19], [10.246, 2.674, 7.988], [8.167, 1.75, 13.29], [6.013, 2.256, 8.822], [10.163, 9.565, 15.918], [3.163, 4.462, 7.228], [10.32, 2.758, 9.629], [0.761, 4.403, 14.096], [8.046, 0.585, 12.106], [3.552, 1.296, 5.907], [1.809, 5.321, 6.925], [3.202, 8.971, 14.176], [9.44, 5.14, 6.475], [1.423, 5.681, 8.478], [2.34, 0.419, 6.541], [9.761, 4.341, 13.508], [8.935, 7.883, 5.806], [7.305, 10.165, 7.392], [1.583, 9.618, 10.491], [9.326, 2.85, 12.991], [4.047, 4.688, 8.62], [1.264, 8.144, 6.306], [5.156, 1.198, 7.925], [0.493, 4.634, 6.205], [6.293, 7.916, 9.662], [7.97, 0.802, 10.502], [9.227, 1.732, 10.188], [9.471, 5.82, 7.952], [0.996, 1.225, 6.135], [10.416, 8.448, 5.402], [9.522, 5.417, 12.31], [2.024, 6.709, 6.059], [6.22, 2.295, 5.797], [6.49, 9.203, 6.344], [7.465, 2.416, 8.113], [5.609, 8.139, 7.2], [10.122, 6.842, 10.168], [2.268, 9.375, 6.018], [1.232, 2.404, 10.329], [5.518, 10.246, 5.609], [4.842, 5.22, 24.558], [10.339, 10.111, 13.399], [7.327, 10.468, 22.79], [8.802, 3.469, 24.177], [8.296, 7.22, 20.9], [0.725, 1.486, 20.904], [9.392, 3.51, 19.442], [2.077, 3.465, 22.791], [4.844, 8.717, 24.554], [7.324, 3.47, 22.794], [10.049, 3.477, 22.59], [4.845, 1.718, 24.555], [10.781, 1.179, 18.26], [6.212, 5.22, 23.084], [4.802, 10.471, 22.597], [1.989, 3.5, 18.969], [6.564, 5.813, 20.797], [2.077, 6.965, 22.793], [2.402, 1.713, 24.605], [10.097, 1.721, 24.543], [8.703, 9.114, 20.571], [0.963, 5.216, 23.076], [5.497, 10.512, 18.847], [7.656, 8.72, 24.606], [2.401, 5.213, 24.606], [5.261, 0.232, 16.362], [1.323, 6.261, 17.88], [3.231, 6.364, 19.757], [8.966, 2.302, 18.05], [0.966, 8.715, 23.074], [4.798, 6.971, 22.599], [1.0, 5.278, 20.97], [6.246, 8.54, 20.962], [0.546, 8.814, 18.583], [4.881, 2.737, 13.714], [6.542, 5.147, 16.434], [5.034, 6.94, 20.525], [0.967, 1.715, 23.073], [7.657, 1.718, 24.604], [0.967, 8.718, 20.956], [8.929, 4.891, 14.781], [6.942, 10.516, 20.314], [10.388, 10.273, 19.996], [2.402, 8.717, 24.605], [2.233, 4.131, 16.481], [7.326, 6.968, 22.795], [2.079, 10.466, 22.788], [0.424, 5.002, 15.973], [9.681, 6.713, 16.436], [10.307, 3.26, 16.784], [10.095, 5.221, 24.55], [0.561, 3.409, 20.403], [10.097, 8.717, 24.546], [8.803, 6.967, 24.178], [4.797, 3.474, 22.6], [10.05, 6.97, 22.589], [7.655, 5.218, 24.608], [3.547, 3.464, 24.184], [8.803, 10.467, 24.175], [6.214, 1.718, 23.083], [10.053, 10.469, 22.589], [3.549, 10.465, 24.181], [5.236, 3.14, 15.641], [3.058, 5.034, 18.094], [3.949, 9.005, 17.602], [1.052, 7.015, 19.858], [3.549, 6.965, 24.184], [6.215, 8.719, 23.083], [0.56, 8.035, 16.766], [9.606, 6.605, 19.696], [6.437, 1.631, 21.029], [1.687, 2.153, 17.173], [1.874, 1.379, 15.401], [10.264, 8.79, 11.622], [3.965, 6.605, 16.978], [4.894, 7.717, 17.366], [8.01, 7.926, 11.759], [5.956, 3.812, 16.848], [5.455, 6.642, 11.629], [5.928, 8.095, 16.328], [4.857, 4.054, 17.914], [5.803, 7.104, 13.987], [4.973, 6.236, 13.06], [4.497, 0.808, 13.756], [3.476, 6.552, 13.221], [5.579, 9.515, 14.544], [4.541, 10.544, 17.67], [7.086, 2.895, 17.375], [8.482, 0.939, 14.67], [1.212, 7.761, 12.772], [3.328, 0.933, 17.84], [7.684, 6.681, 15.382], [5.127, 4.751, 13.219], [8.528, 0.694, 19.236], [5.638, 7.44, 18.659], [2.251, 0.477, 13.568]]}, "run_times": ["melt and quench of 2 cells with the learned potential PET-MAD, 64 runs (168 atoms): 2,026 to 5,715 s each on 4 vCPUs (AMD EPYC, Intel Xeon).", "r²SCAN relaxation in VASP, 127 runs (168 atoms): 1,042 to 12,945 s each on 16 vCPUs (AMD EPYC, Intel Xeon).", "HSE06 single point in VASP, 4 runs (168 atoms): 2,112 to 3,821 s each on 16 vCPUs (AMD EPYC)."]}